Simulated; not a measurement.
{"formula": "AgTaO3", "space_group": "R-3c", "property": "point defect", "of": {"defect": "Yb on Ag's site"}, "method": {"name": "r²SCAN supercell at one k-point, searched from several starting structures in PBEsol, corrected for its size, and set against HSE06's band edges", "program": "VASP 6.6.1, with our DFT code for the band edges and the permittivity, and pydefect 0.10.1 for the correction", "known_error": "Levels of a 4f shell weren't checked against measurement, but in r²SCAN Eu's lay 1.1 and 2.9 eV nearer the valence band, in two crystals, than an empirical model of spectra puts them; formation energies were 0.5 eV off for Schottky and Frenkel pairs, nearly all in halides, and a like calculation of neutral oxygen vacancies was 0.8 eV off."}, "notes": ["The band edges are HSE06's, by our DFT code, 3.4 eV apart. Aligned by the mean electrostatic potential, HSE06's valence-band top lies 0.84 eV below r²SCAN's, and its conduction-band bottom 0.28 eV above r²SCAN's, whose gap is 2.25 eV with the supercell's settings. These values leave out spin–orbit coupling, which narrows the ground state's gap by 0.06 eV. Unless it is said below, a deep level stays put while those edges move, so its depth changes by that edge's shift.", "Only the nearest neighbours are listed, so longer bonds may be left out.", "The remaining notes are on the crystal's structure and ground state.", "r²SCAN puts Cu's and Ag's filled d levels too high, so such a compound's gap is typically 0.8 to 1.5 eV too narrow, and can close."], "caution": "Some of these results are doubtful; see the notes after them.", "values": {"stable_charges": null, "transition_levels": null, "formation_energy_with_fermi_level_at_valence_band_top_eV": null, "formation_energy_with_fermi_level_in_mid_gap_eV": null}, "structure": {"cell": {"a": 5.522, "c": 13.763}, "sites": [["Ag", "6a", 0, 0, 0.25], ["Ta", "6b", 0, 0, 0], ["O", "18e", 0.442, 0, 0.25]], "relaxed_in": "r²SCAN", "starting_structure": "a calculated one from the Materials Project"}, "ground_state": {"method": "r²SCAN", "program": "our DFT code", "energy_above_hull_meV_per_atom": 0, "magnetic_order": "none"}, "notes_on_the_results": {"notes": ["Charges from +2 to −1 were calculated, in a supercell of 60 atoms whose images lie 9.6 Å apart. There, at one mean-value k-point, away from Γ, VASP relaxed twelve defect structures with PBEsol, and then, with r²SCAN, the best at each charge that the defect held. A relaxation stops, often at its first step in the second functional, once it is predicted to gain under 4 meV more in the first or 8 meV in the second, and that gain is counted. One that runs out of steps may have up to 50 meV left. The size correction (after Kumagai and Oba) uses a static permittivity taken as over 200. In our DFT code's perturbation theory with r²SCAN a polar vibration is too near zero in frequency to fix the permittivity, and that vibration is taken as real and very soft.", "The defect's levels aren't settled, since at a charge of 0 and −1 a run didn't finish or didn't settle.", "The study goes on without counting those runs of the defect, so none of the numbers below is settled. That leaves no calculated state at a charge of 0 and −1, though one there may be stable. It may lie far lower, so any formation energy below may be far too high, and any charge beyond those that were calculated is a guess. As the Fermi level rises through the gap, the defect's charge goes from +2 to +1, then 0. (+2/+1) lies 2.67 eV above the valence-band top and 0.70 eV below the conduction-band bottom. (+1/0) isn't settled: at a charge of 0, a state that holds its electron may be missing. It isn't known whether the defect can turn negative.", "At a charge of +1, it has 9 O at 2.36 to 2.70 Å, where Ag had 9 O at 2.44 to 2.81 Å. At a charge of +2, with one unpaired electron and 96% of the atoms' spin on one Yb, it has 9 O at 2.29 to 2.71 Å, where Ag had 9 O at 2.44 to 2.81 Å.", "Formation energy, not settled: 0.85 eV with the Fermi level in mid-gap (−2.52 eV at the valence-band top and 3.52 eV or less at the conduction-band bottom), with chemical potentials, counted from the elements at 0 K, of −8.69 eV for Yb and −0.05 eV for Ag, in equilibrium with solid Ag₂Ta₄O₁₁ from the Materials Project, solid Ag₃O from the Materials Project and solid YbTaO₄ from the Materials Project. By these energies the crystal can't form from O₂ at 1000 K and 1 bar (−1.10 eV for O), so the growth that needs the least of that gas is taken, whether or not it is the best. Where the energy is below zero, the defect would form until it had moved the Fermi level.", "At a charge of +1 the defect can capture a hole from the valence-band top, which frees 2.67 eV. Its luminescence isn't settled, since its levels aren't, so these numbers are only for information. The atoms then move, by 1.2 amu^½ Å in mass-weighted distance, and give 0.59 eV to phonons, so the emission peaks at 2.08 eV. Of that relaxation, 0.36 eV is the correction for the cell's size, mostly for the ions' polarisation beyond it. The motion and its forces are only those within the cell. By the forces that set off that motion, the phonons' mean energy is 37 meV, and so the Huang–Rhys factor is 16. That makes the band 0.35 eV wide at half its height in the cold, and 0.45 eV at 300 K. The two states' parabolas cross 1.8 eV up, which is the classical barrier to capture without light. Any error in HSE06's gap passes into these energies.", "At a charge of +1, 0 and −1 at least one starting structure didn't settle, or rearranged the whole cell, and is left out. Where Yb has a partly filled d or f shell, its levels are less sure, since r²SCAN misplaces such a shell. Spin–orbit coupling is left out, though it is strong in the f shell of Yb. Not every starting structure settled in the search for a distortion that traps an electron at a charge of +1, so a lower state at a charge of 0 may have been missed.", "These further numbers aren't settled. With a calculated band mass of 0.48 free-electron masses, a hydrogen-like model would bind the electron at a charge of 0 by under 0.01 eV."]}, "run_times": {"this_property": ["Our DFT code, HSE06 single point with band energies (10 atoms, 4×4×4 k-mesh, bands at 2 k-points): 22 s on 16 vCPUs (AMD EPYC).", "Our DFT code, r²SCAN single point with band energies (10 atoms, 196 k-points, bands at 4 k-points): 9 s on 4 vCPUs (AMD EPYC).", "Our DFT code, r²SCAN DFPT Γ-point phonons, permittivity and Born charges with their ground state (10 atoms, 5×5×5 k-mesh, further k-points of its own for the field's response): 20 s on 16 vCPUs (AMD EPYC).", "Our DFT code, r²SCAN DFPT Γ-point phonons with their ground state (10 atoms, 8×8×8 k-mesh): 35 s on 16 vCPUs (AMD EPYC).", "pydefect, finite-size charge corrections, 7 runs: 2 s each on 4 vCPUs (AMD EPYC), summing to 14 s.", "Its runs, timed or not, include those on the perfect crystal, and any on an element, but not those behind its hull of competing phases."]}}